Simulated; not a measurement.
{"molecule": "Co(tmeda)", "what": "The cross section and rate for the ionisation of (tetramethylethylenediamine)cobalt by electrons, with its polarisability, in the gas", "formula": "C6H16CoN2", "ligands": {"tmeda": "tetramethylethylenediamine"}, "about": "Each species is calculated as one molecule in vacuum, in its lowest form found. Molecules are chosen to fill series, and some have never been made.", "series": ["The ions of CoL (L neutral), in the gas", "The ions of CoClₙ(tmeda), in the gas"], "method": {"structure": "The lowest form found of the neutral, a quartet, from starts that the learned potential OrbMol-v2 proposed. It was relaxed in ωB97X-D3(BJ), in PySCF.", "cross_section": "The binary-encounter-Bethe (BEB) model of Kim and Rudd (Phys. Rev. A 50, 3954), a formula with no fitted constant, on the binding and kinetic energies of Hartree–Fock orbitals from PySCF 2.15.1. Those are in def2-TZVP. The level with the largest share (98%) of the orbital that ωB97X-D3(BJ)'s ion lacks is moved to ωB97M-V's vertical ionisation energy, as is any that lies above that, and the others keep Hartree–Fock's energies, which are often too deep. The rates depend strongly on those levels, so they're rougher than the peak. It's the total over all the ions that a collision gives, but leaves out excitation followed by autoionisation. Orbitals of like energies are listed together. Atoms beyond Ne have that basis uncontracted, and SBKJC core potentials, after Huo and Kim (Chem. Phys. Lett. 319, 576). Ionisation from those cores is left out.", "on_G₀W₀'s_levels": "The same sum, on ωB97X-D3(BJ)'s orbitals in that basis, with their binding energies from PySCF's G₀W₀ (density-fitted, by analytic continuation), and with no level moved. Each estimates a band of the photoelectron spectrum, without spin–orbit coupling, though beyond about 20 eV a real band often breaks up into satellites. Levels that DFT puts deeper than 40 eV only keep DFT's energies, and are marked so. A level's make-up is Löwdin's, in the free atoms' orbitals. Each spin has levels of its own, which only roughly stand for the ion's multiplets.", "dipole_and_polarisability": "ωB97M-V without its VV10 term, in PySCF, with all electrons in x2c-TZVPPall and diffuse functions. The polarisability is the electronic part alone, from the dipole in small static fields."}, "checks_against_measurements": ["On 1 measured peak cross section of a transition metal's compound, BEB on Hartree–Fock's levels is off by 0.30 Å² (2.0%), but that is too few to judge. BEB on G₀W₀'s levels is off by 9.7%.", "The rates, and the cross sections away from the peak, aren't checked.", "On 23 measured first photoelectron bands of transition metals' compounds (mostly closed shells), G₀W₀ is off by a mean of 0.25 eV (2.6%) and at most 0.7 eV, which passes the limit of 5% that was set beforehand. Their deeper levels aren't checked.", "On 16 measured polarisabilities (of hydrides, halides, three metallocenes and OsO4), ωB97M-V is off by a mean of 0.31 Å³ (3.6%), which passes the limit of 6% that was set beforehand, as do its trends. It had no case like this one, so this counts as unchecked."], "doubts": ["Some of these results are doubtful; see the notes after them."], "vertical_ionisation_energy_eV": {"ωB97M-V": 4.46, "PBE0-D3(BJ)": 4.58, "r²SCAN-D4": 4.87, "B2GP-PLYP-D3(BJ)": 4.06}, "Hartree–Fock_orbitals_[binding_eV,kinetic_eV,electrons]": [[4.1, 10.3, 1, "moved to the ionisation energy"], [8.0, 192.5, 1], [8.2, 194.4, 2], [9.5, 117.5, 1], [10.1, 199.2, 3], [10.7, 44.6, 1], [10.8, 125.6, 1], [11.3, 41.5, 1], [12.1, 124.8, 1], [12.5, 135.4, 1], [13.6, 36.9, 4], [14.2, 37.4, 2], [14.4, 31.5, 4], [14.9, 31.2, 2], [15.4, 28.7, 4], [15.7, 29.5, 2], [16.7, 32.0, 2], [17.3, 32.2, 3], [17.4, 29.4, 1], [18.0, 31.4, 2], [18.7, 27.7, 4], [21.6, 37.6, 2], [23.1, 38.3, 2], [24.9, 38.6, 2], [26.3, 36.6, 4], [28.1, 38.5, 2], [33.7, 47.3, 2], [34.5, 44.8, 2], [71.9, 113.1, 3], [78.4, 114.3, 3], [115.3, 59.6, 1], [120.8, 60.1, 1], [306.5, 436.0, 12], [424.0, 601.9, 4]], "BEB_cross_section_Å²": {"8 eV": 2.8, "10 eV": 3.88, "12 eV": 4.89, "15 eV": 6.52, "20 eV": 10.7, "30 eV": 17.4, "50 eV": 23.2, "70 eV": 24.6, "100 eV": 24.1, "200 eV": 19.6, "500 eV": 12.0, "1000 eV": 7.41}, "its_peak": {"eV": 76, "Å²": 24.6}, "BEB_rate_coefficient_for_Maxwellian_electrons_m³_per_s": {"kT = 2 eV": {"value": 6.6e-15, "with_the_methods'_highest_and_lowest_ionisation_energies": [4.7e-15, 9.2e-15]}, "kT = 3 eV": {"value": 2e-14, "with_the_methods'_highest_and_lowest_ionisation_energies": [1.5e-14, 2.5e-14]}, "kT = 5 eV": {"value": 6e-14, "with_the_methods'_highest_and_lowest_ionisation_energies": [5.2e-14, 7.1e-14]}, "kT = 10 eV": {"value": 2.1e-13, "with_the_methods'_highest_and_lowest_ionisation_energies": [1.9e-13, 2.2e-13]}}, "on_G₀W₀'s_levels": {"G₀W₀_levels_[binding_eV,kinetic_eV,electrons,make-up]": [[4.6, 15.3, 1, "77% Co 4s"], [4.8, 160.6, 1, "80% Co 3d"], [5.3, 196.6, 1, "98% Co 3d"], [5.5, 197.2, 1, "98% Co 3d"], [6.9, 173.2, 1, "70% Co 3d, 21% N 2p"], [6.9, 201.6, 2, "96% Co 3d"], [7.2, 199.4, 1, "94% Co 3d"], [8.0, 207.8, 1, "97% Co 3d"], [9.6, 47.9, 1, "62% N 2p, 21% H 1s"], [10.1, 84.1, 1, "42% N 2p, 29% Co 3d"], [10.2, 42.7, 1, "55% N 2p, 22% H 1s"], [10.5, 55.1, 1, "48% N 2p, 20% H 1s"], [12.8, 37.3, 4, "56% C 2p, 29% H 1s"], [13.4, 35.0, 4, "52% C 2p, 32% H 1s"], [13.6, 31.2, 2, "55% C 2p, 39% H 1s"], [13.9, 31.9, 2, "56% C 2p, 34% H 1s"], [14.5, 29.7, 5, "59% C 2p, 34% H 1s"], [14.7, 30.2, 1, "63% C 2p, 29% H 1s"], [15.5, 33.1, 2, "48% C 2p, 27% H 1s"], [16.0, 32.6, 3, "49% C 2p, 24% N 2p"], [16.1, 30.0, 1, "51% C 2p, 24% H 1s"], [16.5, 31.8, 2, "55% C 2p, 25% N 2p"], [17.2, 28.3, 4, "53% C 2p, 22% H 1s"], [19.4, 38.5, 2, "33% H 1s, 30% C 2p"], [20.6, 39.1, 2, "32% H 1s, 26% C 2p"], [22.1, 39.8, 2, "40% C 2s, 28% H 1s"], [23.3, 37.7, 4, "46% C 2s, 30% H 1s"], [24.6, 39.5, 2, "50% C 2s, 20% H 1s"], [28.8, 48.2, 2, "44% N 2s, 24% C 2s"], [29.4, 45.5, 2, "40% N 2s, 30% C 2s"], [63.5, 113.3, 3, "100% Co 3p", "DFT's"], [66.7, 114.4, 3, "100% Co 3p", "DFT's"], [101.6, 59.7, 1, "100% Co 3s", "DFT's"], [104.6, 60.1, 1, "100% Co 3s", "DFT's"], [280.5, 435.5, 12, "99% C 1s", "DFT's"], [393.0, 601.4, 4, "100% N 1s", "DFT's"]], "BEB_cross_section_Å²": {"8 eV": 2.88, "10 eV": 4.38, "12 eV": 5.85, "15 eV": 8.35, "20 eV": 13.8, "30 eV": 21.9, "50 eV": 28.5, "70 eV": 29.8, "100 eV": 29.1, "200 eV": 23.6, "500 eV": 14.4, "1000 eV": 8.91}, "its_peak": {"eV": 74, "Å²": 29.9}, "BEB_rate_coefficient_for_Maxwellian_electrons_m³_per_s": {"kT = 2 eV": 6.7e-15, "kT = 3 eV": 2.2e-14, "kT = 5 eV": 7.3e-14, "kT = 10 eV": 2.6e-13}, "agreement": "Its first level, at 4.56 eV, is 1% above ωB97M-V's vertical ionisation energy without its spin–orbit shift. Its peak is 21% above that on Hartree–Fock's levels, and its rate at kT = 3 eV is 12% above theirs."}, "in_ωB97M-V": {"dipole_moment_D": 6.33, "mean_polarisability_Å³": 24.9}, "atoms_in_ωB97X-D3(BJ)_Å": "Co 0.000 0.000 0.000; C -0.170 -2.928 -0.380; N 0.543 -1.861 -1.086; C 1.983 -2.119 -1.062; C 0.061 -1.700 -2.462; C -1.300 -1.019 -2.505; N -1.280 0.273 -1.811; C -0.613 1.306 -2.606; C -2.634 0.704 -1.463; H -0.037 -3.910 -0.878; H -1.244 -2.701 -0.323; H 0.209 -2.993 0.649; H 2.514 -1.283 -1.540; H 2.241 -3.062 -1.586; H 2.322 -2.182 -0.020; H 0.005 -2.674 -2.988; H 0.799 -1.089 -3.002; H -1.626 -0.908 -3.559; H -2.048 -1.653 -2.008; H -0.585 2.241 -2.028; H -1.139 1.487 -3.565; H 0.425 1.017 -2.817; H -2.580 1.646 -0.901; H -3.105 -0.049 -0.814; H -3.264 0.853 -2.363", "notes_on_the_results": {"doubts": ["The methods disagree on the spin of Co(tmeda): the doublet is lower in B2GP-PLYP-D3(BJ), by up to 0.25 eV. The relaxed Co(tmeda) is taken as the quartet in every method.", "In B2GP-PLYP-D3(BJ), Co(tmeda) slid away from the electronic state that it started in.", "The lowest state of Co(tmeda)⁺ at the neutral's structure differs from the neutral's by more than one electron's orbital, so a spectrum's first strong band may be another's."]}, "run_times": ["ωB97X-D3(BJ) relaxations of a neutral species, with its vibrations, and its single points in four functionals and with spin–orbit coupling, and its ions at that structure, its Hartree–Fock orbitals and its dipole in small fields, in PySCF (25 atoms): 6,021 s on 8 vCPUs (AMD EPYC).", "ωB97X-D3(BJ) single points of a neutral and its cation, with the neutral's Hartree–Fock orbitals and G0W0 levels, in PySCF (25 atoms): 805 s on 8 vCPUs (AMD EPYC)."]}